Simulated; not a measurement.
{"material": "amorphous SiO₂/largely crystalline HfO₂ with an oxide layer of 75% Tb and 25% P", "family": "dipole layers between amorphous silica and largely crystalline hafnia", "design": {"dopant": "Tb", "codopant": "P", "share": 25}, "added_cations_1e14_per_cm2": {"P": 1.81, "Tb": 5.44}, "method": "Learned potentials made this structure. NEP89 quenched the two films, and PET-MAD relaxed them, and then, with every mass set to 25 u, melted the middle of the stack at 5000 K, held it at 3200 K for 4.5 ps, cooled it to 1400 K in 9 ps and then to 100 K, and relaxed it. r²SCAN in our DFT code at 500 eV (PAW, Γ point, dipole correction) then relaxed it for up to 12 steps, towards 0.12 eV/Å. Atoms tagged 0 stayed where the potentials put them, and those tagged 2 moved as one body. The undoped stacks' and crystalline oxides' values were calculated beforehand in our DFT code, with the same PAW files. A threshold shift is the vacuum step of a blank, which is the same stack with a layer of HfO₂, less this stack's. The learned potential is poor for open 4f shells, so it melted Y in place of Tb, and only the DFT relaxation tells the two apart. There Tb is trivalent, with its 4f electrons held in the core, so their levels are left out of the gap. In trials with P alone, no chain of bonds joined the silica to the hafnia in 3 of 16 cells. The shift of such a cell is that of two separate faces with the oxide between them, and not of a bonded gate stack.", "check_against_measurements": "This method missed its check: for six elements, differences between mean shifts were 0.32 V off, where 0.25 was allowed and predicting no change gives 0.44. That supports a large change's direction, and not its size. The other quantities are unchecked. No measured shift was compared for P. No measured shift was compared for Tb.", "limits": "There is no silicon channel, gate metal or fixed charge, and the layer was put at the interface by hand. The potentials have no explicit long-range electrostatics. PET-MAD's energies favour large dipoles more than r²SCAN's do, so it probably exaggerates differences between layers. The slab's free faces can set its gap. The melt's height is fixed by an assumed volume for each oxide, which the added thickness mostly repeats.", "note": "This is one small glass. Its step scatters from glass to glass by 0.6 to 1.2 V, depending on the layer, so only the mean of many is a prediction. A state's shares are as our DFT code divides it among the atoms, and another division would give other shares.", "caution": "Some of these results are doubtful; see the notes after them.", "zero_of_the_shifts": "The blank only adds HfO₂ to HfO₂, which should shift nothing, yet its vacuum step lies 0.26 ± 0.05 V from that of the stack with no layer, for an unknown cause. So the zero of these shifts is unsure by about that much, and those from the blank were mostly more negative than the measured ones.", "threshold_shift_of_all_cells_V": {"mean": -0.314, "standard_error": 0.079, "cells": 126, "mean_from_the_stack_with_no_layer": -0.048}, "r2SCAN": {"vacuum_step_hafnia_less_silica_eV": -1.574, "slab_gap_eV": 4.309, "highest_filled_state_shares": {"O": 0.96, "Si": 0.02, "Hf": 0.02, "Tb": 0.01, "P": 0.0}, "lowest_empty_state_shares": {"O": 0.4, "Si": 0.0, "Hf": 0.6, "Tb": 0.0, "P": 0.0}, "threshold_shift_V": 0.598, "largest_force_left_eV_per_angstrom": 0.052, "dopants": {"P": {"effective_coordination_number": 3.97, "oxygen_bond_angstrom": 1.539, "share_of_its_oxygens_on_Si": 0.12, "share_of_its_oxygens_on_Hf": 0.5}, "Tb": {"effective_coordination_number": 5.7, "oxygen_bond_angstrom": 2.268, "share_of_its_oxygens_on_Si": 0.27, "share_of_its_oxygens_on_Hf": 0.65}}, "Si_O_Si_bridges": 42, "oxygens_on_one_Si": 11, "O_O_bonds": 0}, "structure_from_the_learned_potentials": {"cell_angstrom": [10.5, 10.5, 30.0], "elements": "O O O O O O Si O Si Si Si O O O O O Si Si Si O O O O O O Si Si Si O O O Si O O O O Si O O O O Si O O O O Si Si O O Si Si O O Si O O O O O Si Si Si Si O O O Si O O O Si O O Hf O O Hf O Hf O O O Hf O Hf O O O O Hf O Hf Hf Hf Hf O O O O O O Hf O O O Hf O Hf O O O O Hf O O Hf Hf O O O Hf O O Hf O Hf O O O Hf Hf O O O Hf Hf O O O O Hf O O O O O Tb O Tb O Tb P O O Tb O O Tb O O P O Tb O O", "tags": "1011100110110100010100100110001000010111100100001000111100111110010101012111221222212211122121112112112221111211222212122112211221112212211122211111111111111111111111", "positions_angstrom": [[8.073, 2.616, 10.195], [5.072, 6.774, 6.717], [5.822, 6.074, 10.157], [9.194, 3.969, 12.32], [2.112, 8.312, 11.72], [7.881, 7.636, 6.38], [1.552, 8.604, 6.722], [5.91, 8.742, 10.815], [4.343, 5.418, 10.023], [4.148, 9.952, 6.555], [8.719, 7.905, 12.313], [3.367, 6.245, 10.974], [2.979, 3.093, 6.624], [3.237, 2.354, 12.311], [3.766, 5.393, 8.447], [9.77, 1.144, 8.812], [4.413, 2.364, 6.856], [6.887, 9.911, 11.373], [8.202, 1.289, 9.216], [4.53, 3.998, 10.81], [1.189, 4.68, 8.206], [5.832, 3.13, 6.548], [1.474, 0.308, 12.193], [2.469, 7.542, 7.587], [9.342, 5.638, 5.659], [1.923, 6.716, 11.5], [3.064, 0.745, 12.139], [9.357, 4.074, 6.106], [6.7, 7.83, 8.572], [0.802, 9.751, 7.586], [0.943, 6.551, 10.195], [0.252, 5.694, 9.067], [4.373, 0.968, 6.008], [9.897, 6.681, 8.067], [2.63, 5.498, 6.124], [8.1, 7.291, 10.868], [3.447, 0.871, 9.009], [10.138, 8.689, 12.195], [0.556, 9.752, 10.059], [6.213, 0.688, 12.029], [1.331, 5.898, 12.733], [7.42, 2.819, 6.828], [1.883, 1.278, 8.826], [5.793, 3.322, 18.923], [0.444, 3.66, 6.018], [4.423, 2.023, 8.444], [1.805, 4.212, 6.749], [0.62, 0.262, 8.825], [7.734, 9.195, 12.562], [3.784, 10.035, 8.148], [9.432, 7.019, 6.527], [6.34, 7.835, 6.994], [3.71, 0.079, 13.447], [9.685, 4.684, 9.786], [6.647, 7.461, 10.126], [3.631, 8.488, 20.903], [8.34, 2.939, 5.42], [7.462, 1.465, 7.761], [8.216, 1.657, 13.671], [3.628, 0.496, 10.595], [4.434, 3.425, 12.33], [8.97, 3.767, 10.818], [7.46, 6.943, 17.501], [3.541, 6.37, 7.172], [8.438, 3.956, 7.504], [7.71, 0.012, 10.062], [2.795, 9.296, 5.85], [6.635, 1.539, 13.355], [5.598, 9.187, 6.43], [8.857, 6.75, 13.389], [0.24, 7.899, 5.983], [0.927, 9.403, 11.582], [7.642, 3.292, 22.562], [10.494, 1.838, 17.202], [2.307, 6.918, 20.366], [8.613, 7.12, 18.77], [7.642, 10.293, 22.563], [3.804, 1.538, 23.059], [0.748, 6.716, 19.06], [1.138, 6.788, 24.155], [7.686, 1.54, 24.52], [10.17, 6.79, 22.761], [10.17, 3.289, 22.763], [7.166, 3.376, 20.466], [2.433, 5.038, 24.531], [1.139, 3.288, 24.155], [3.367, 7.233, 18.668], [3.531, 1.57, 20.923], [8.758, 5.134, 20.792], [7.686, 5.04, 24.518], [6.393, 3.287, 24.149], [8.989, 10.322, 18.977], [9.056, 5.039, 23.047], [2.228, 3.151, 20.323], [4.789, 1.553, 18.971], [7.458, 10.32, 20.439], [10.492, 1.538, 24.575], [1.085, 8.74, 20.528], [0.554, 5.185, 16.779], [5.246, 1.537, 24.58], [6.222, 10.178, 18.72], [2.912, 5.028, 20.736], [1.139, 10.287, 24.155], [10.492, 5.039, 24.577], [2.392, 6.791, 22.573], [3.066, 2.736, 18.573], [9.532, 1.579, 15.238], [5.184, 1.516, 17.016], [4.074, 0.494, 15.394], [10.168, 10.288, 22.764], [4.761, 9.432, 16.32], [0.548, 3.559, 19.334], [4.917, 10.288, 22.768], [6.393, 6.787, 24.148], [2.433, 1.541, 24.532], [5.246, 8.537, 24.58], [4.891, 8.597, 19.125], [9.056, 1.538, 23.047], [1.014, 1.213, 20.181], [2.391, 3.292, 22.572], [7.643, 6.792, 22.562], [7.286, 6.688, 20.529], [6.258, 8.531, 20.652], [2.434, 8.54, 24.529], [3.805, 8.538, 23.058], [8.839, 8.553, 20.925], [10.052, 8.56, 19.269], [5.246, 5.038, 24.58], [7.685, 8.539, 24.517], [7.976, 1.635, 16.427], [2.372, 10.316, 20.511], [9.866, 1.756, 19.099], [10.492, 8.537, 24.577], [4.917, 3.288, 22.768], [6.23, 1.469, 20.557], [6.393, 10.287, 24.149], [9.056, 8.538, 23.047], [3.05, 5.084, 15.804], [8.756, 1.571, 20.914], [6.182, 5.129, 20.789], [4.917, 6.787, 22.766], [3.804, 5.038, 23.059], [2.391, 10.294, 22.573], [7.818, 5.412, 17.104], [10.293, 10.183, 15.42], [3.417, 2.728, 15.254], [3.613, 10.244, 18.961], [6.8, 10.187, 16.535], [1.576, 8.373, 15.555], [10.231, 5.162, 13.868], [5.428, 4.282, 15.539], [1.606, 3.194, 16.687], [4.016, 4.154, 15.042], [8.41, 3.207, 18.808], [5.987, 0.833, 14.656], [2.042, 6.756, 16.954], [0.691, 9.263, 17.642], [0.145, 3.16, 14.866], [9.703, 5.097, 18.561], [6.159, 7.039, 18.5], [5.867, 2.936, 12.924], [1.044, 9.67, 16.169], [7.635, 8.169, 16.533], [6.751, 3.355, 17.014], [2.095, 0.302, 16.136], [3.957, 4.51, 13.509]]}, "structure_after_r2SCAN": {"cell_angstrom": [10.5, 10.5, 30.0], "elements": "O O O O O O Si O Si Si Si O O O O O Si Si Si O O O O O O Si Si Si O O O Si O O O O Si O O O O Si O O O O Si Si O O Si Si O O Si O O O O O Si Si Si Si O O O Si O O O Si O O Hf O O Hf O Hf O O O Hf O Hf O O O O Hf O Hf Hf Hf Hf O O O O O O Hf O O O Hf O Hf O O O O Hf O O Hf Hf O O O Hf O O Hf O Hf O O O Hf Hf O O O Hf Hf O O O O Hf O O O O O Tb O Tb O Tb P O O Tb O O Tb O O P O Tb O O", "tags": "1011100110110100010100100110001000010111100100001000111100111110010101012111221222212211122121112112112221111211222212122112211221112212211122211111111111111111111111", "positions_angstrom": [[8.093, 2.628, 10.19], [5.072, 6.774, 6.717], [5.782, 6.121, 10.181], [8.842, 4.292, 12.3], [2.018, 8.409, 11.732], [7.881, 7.636, 6.38], [1.552, 8.604, 6.722], [5.778, 8.811, 10.746], [4.296, 5.498, 10.009], [4.148, 9.952, 6.555], [8.541, 8.111, 12.346], [3.339, 6.364, 10.946], [2.979, 3.093, 6.624], [2.946, 2.488, 12.135], [3.766, 5.393, 8.447], [9.77, 1.144, 8.812], [4.413, 2.364, 6.856], [6.72, 10.017, 11.282], [8.202, 1.289, 9.216], [4.41, 4.037, 10.696], [1.189, 4.68, 8.206], [5.832, 3.13, 6.548], [1.307, 0.407, 12.13], [2.469, 7.542, 7.587], [9.342, 5.638, 5.659], [1.876, 6.819, 11.451], [2.881, 0.865, 12.061], [9.357, 4.074, 6.106], [6.7, 7.83, 8.572], [0.802, 9.751, 7.586], [0.951, 6.63, 10.12], [0.252, 5.694, 9.067], [4.373, 0.968, 6.008], [9.897, 6.681, 8.067], [2.63, 5.498, 6.124], [7.999, 7.426, 10.913], [3.447, 0.871, 9.009], [9.996, 8.813, 12.199], [0.501, 9.73, 10.029], [5.985, 0.822, 11.82], [1.208, 6.039, 12.66], [7.42, 2.819, 6.828], [1.883, 1.278, 8.826], [5.487, 3.881, 18.51], [0.444, 3.66, 6.018], [4.423, 2.023, 8.444], [1.805, 4.212, 6.749], [0.62, 0.262, 8.825], [7.559, 9.407, 12.522], [3.784, 10.035, 8.148], [9.432, 7.019, 6.527], [6.34, 7.835, 6.994], [3.541, 0.307, 13.402], [9.729, 4.673, 9.82], [6.573, 7.525, 10.134], [3.225, 9.09, 20.463], [8.34, 2.939, 5.42], [7.462, 1.465, 7.761], [7.975, 1.826, 13.351], [3.551, 0.508, 10.595], [4.168, 3.527, 12.206], [8.855, 3.868, 10.83], [7.117, 7.453, 17.052], [3.541, 6.37, 7.172], [8.438, 3.956, 7.504], [7.645, 0.024, 10.017], [2.795, 9.296, 5.85], [6.389, 1.64, 13.164], [5.598, 9.187, 6.43], [8.587, 7.042, 13.501], [0.24, 7.899, 5.983], [0.807, 9.461, 11.576], [7.245, 3.872, 22.132], [10.256, 2.078, 16.841], [1.945, 7.504, 19.932], [8.216, 7.626, 18.377], [7.244, 10.874, 22.132], [3.406, 2.119, 22.629], [0.368, 7.195, 18.666], [0.741, 7.368, 23.724], [7.289, 2.121, 24.089], [9.773, 7.37, 22.33], [9.772, 3.87, 22.332], [6.827, 3.986, 20.054], [2.036, 5.618, 24.1], [0.741, 3.868, 23.725], [2.965, 7.793, 18.221], [3.178, 2.147, 20.507], [8.371, 5.666, 20.371], [7.288, 5.62, 24.087], [5.996, 3.867, 23.719], [8.595, 10.821, 18.463], [8.658, 5.619, 22.617], [1.871, 3.71, 19.891], [4.501, 2.125, 18.661], [7.094, 10.875, 20.045], [10.095, 2.118, 24.145], [0.697, 9.333, 20.008], [0.09, 5.652, 16.258], [4.849, 2.117, 24.15], [5.862, 10.859, 18.421], [2.519, 5.603, 20.304], [0.742, 10.867, 23.725], [10.094, 5.62, 24.146], [1.995, 7.372, 22.143], [2.792, 3.306, 18.202], [9.319, 1.917, 14.867], [4.953, 2.01, 16.667], [3.861, 0.833, 15.31], [9.771, 10.868, 22.334], [4.525, 9.798, 16.418], [0.274, 4.059, 18.706], [4.519, 10.868, 22.337], [5.995, 7.367, 23.718], [2.036, 2.122, 24.101], [4.848, 9.117, 24.15], [4.486, 9.193, 18.486], [8.659, 2.119, 22.617], [0.66, 1.814, 19.804], [1.994, 3.873, 22.142], [7.246, 7.372, 22.132], [6.868, 7.293, 20.092], [5.865, 9.085, 20.14], [2.036, 9.121, 24.099], [3.408, 9.118, 22.627], [8.465, 9.125, 20.486], [9.66, 9.061, 18.8], [4.848, 5.618, 24.15], [7.288, 9.12, 24.086], [7.767, 2.169, 16.049], [2.014, 10.879, 20.088], [9.525, 2.263, 18.679], [10.094, 9.117, 24.147], [4.519, 3.868, 22.337], [5.891, 2.083, 20.247], [5.996, 10.867, 23.719], [8.659, 9.118, 22.616], [2.607, 5.441, 15.438], [8.429, 2.072, 20.481], [5.796, 5.713, 20.34], [4.52, 7.367, 22.335], [3.406, 5.618, 22.628], [1.994, 10.874, 22.143], [7.475, 5.92, 16.684], [10.039, 10.519, 14.925], [3.108, 3.066, 15.065], [3.222, 10.882, 18.526], [6.727, 10.706, 16.381], [1.328, 8.722, 14.988], [10.043, 5.505, 13.836], [5.015, 4.794, 15.287], [1.258, 3.629, 16.438], [3.638, 4.505, 14.779], [8.095, 3.718, 18.4], [5.804, 0.897, 14.477], [1.624, 7.21, 16.538], [0.328, 9.45, 17.08], [-0.021, 3.423, 14.552], [9.312, 5.62, 18.136], [5.787, 7.6, 17.989], [5.537, 3.018, 12.91], [0.766, 9.971, 15.662], [7.442, 8.676, 16.118], [6.463, 3.857, 16.598], [1.841, 0.561, 15.794], [3.646, 4.716, 13.23]]}, "notes_on_the_results": {"known_limit": "Where our DFT code holds a lanthanide's 4f shell in the core, it uses pslibrary's PAW files with an added f projector. That projector was set by agreement with VASP, so a repeat in VASP isn't wholly independent. "}, "run_times": ["melt and quench of 2 cells with the learned potential PET-MAD, 64 runs (166 atoms): 2,420 to 5,360 s each on 4 vCPUs (AMD EPYC, Intel Xeon).", "r²SCAN relaxation in our DFT code, 128 runs (166 atoms): 146 to 1,028 s each on 16 vCPUs (AMD EPYC, Intel Xeon).", "HSE06 single point in our DFT code, 4 runs (166 atoms): 544 to 955 s each on 16 vCPUs (AMD EPYC, Intel Xeon)."]}